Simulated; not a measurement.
{"material": "amorphous Hf₇₆Al₁₃La₁₁ oxynitride with 34% N", "family": "amorphous high-κ oxides", "design": {"base": "Hf", "second": "Al", "second_percent": 13, "third": "La", "third_percent": 11, "fourth": null, "fourth_percent": 0, "nitrogen": 34}, "nominal_atomic_percent": {"Al": 4.99, "Hf": 29.15, "La": 4.22, "N": 20.96, "O": 40.68}, "method": "One cell of this glass, which learned potentials quenched from the melt and DFT then relaxed. One cell's values scatter about the glass's. Springs kept the hot anions from pairing. So fast a quench leaves more disorder than a real glass has, and the composition may really crystallise or unmix. VASP then calculated the cells in r²SCAN+rVV10 at one k-point, without spin. A cell counts as relaxed if no force is over 0.15 eV/Å. A learned potential proposes how the ions follow a strain or a field, and directions in which it slides are pinned. That can leave one cell's modulus a fifth too high. The moduli are Voigt's averages, an upper bound. Neighbours are counted within 1.32 times the cation's usual distance to its three nearest anions, and their means are over the cations. The mean bond length averages each kind of bond's median. The formation energy is from the elements' crystals and molecules, whose runs had their own cutoff and k-meshes, with no correction. The electrons' responses are plain r²SCAN's. The spectrum is of independent electrons on a finer mesh, with the empty bands raised by HSE06's shift. Tauc's line is fitted where α is 30,000 to 200,000 per cm, and no gap is given where it ends well below the cells' lowest transitions. The index is at 633 nm, from ε∞ in a finite field, with that spectrum's dispersion.", "check_against_measurements": {"summary": "Against measurements on dense films and bulk glasses of oxides and oxynitrides, this method's mean error, and its root-mean-square error in a change, were: density 1% low and 5% (45 cases); Young's modulus 18% low and 21% (29 cases); index 1% high and 3% (34 cases); dielectric constant κ 3% low and 37% (76 cases); Tauc gap 13% low and 23% (31 cases, and 1 with no value). Over amorphous materials of all sorts, they were 1% high and 2% for 50 bond lengths, and 1% high and 13% for 53 coordination numbers. No formation energy or thermal conductivity was compared.", "properties": {"density": {"bar": "met", "least_change_taken_as_resolved": "12%"}, "Young's modulus": {"bar": "missed, with an error in a change of 21% (23% among films), against a bar of 11% and 64% for predicting no change", "least_change_taken_as_resolved": "26%"}, "refractive index": {"bar": "missed, with an error in a change of 4.1% among films, against a bar of 3.5% and 19% for predicting no change", "least_change_taken_as_resolved": "7%"}, "dielectric constant κ": {"bar": "missed, with an error in a change of 37% (45% among films), against a bar of 15% and 90% for predicting no change", "least_change_taken_as_resolved": "57%"}, "Tauc gap": {"bar": "missed, with an error in a change of 23%, against a bar of 9% and 39% for predicting no change", "least_change_taken_as_resolved": "26%"}, "mean bond length": {"bar": "missed, with an error in a change of 2.7% among films, against a bar of 2% and 22% for predicting no change", "least_change_taken_as_resolved": "4%"}, "mean coordination number": {"bar": "missed, with an error in a change of 13% (15% among films), against a bar of 10% and 69% for predicting no change", "least_change_taken_as_resolved": "17%"}}}, "atoms_in_the_cell": {"Al": 5, "Hf": 30, "La": 4, "N": 21, "O": 42}, "density_g_per_cm3": 8.726, "youngs_modulus_gpa": 153.9, "mean_coordination": 5.872, "mean_bond_length_angstrom": 2.163, "formation_energy_ev_per_atom": -2.966, "static_dielectric_constant": 20.209, "refractive_index": 2.277, "tauc_gap_ev": 3.519, "bulk_modulus_gpa": 125.611, "shear_modulus_gpa": 59.384, "electronic_dielectric_constant": 4.934, "hse06_gap_between_levels_at_gamma_ev": 3.41, "failures": [], "structure_from_the_learned_potential": {"cubic_cell_side_angstrom": 11.023, "positions_angstrom": {"Al": [[10.83, 7.725, 8.671], [6.888, 0.799, 6.727], [7.046, 10.303, 3.975], [3.071, 2.489, 0.92], [1.865, 1.734, 8.932]], "Hf": [[5.272, 0.075, 1.131], [10.161, 0.004, 10.368], [2.728, 8.077, 4.102], [2.303, 0.138, 5.886], [0.546, 4.638, 7.018], [9.892, 8.098, 0.563], [6.749, 7.334, 0.35], [7.412, 1.741, 10.406], [6.258, 3.971, 1.999], [1.18, 5.738, 10.428], [10.161, 2.79, 0.819], [10.051, 9.41, 5.558], [8.175, 7.979, 3.233], [1.914, 10.709, 1.321], [9.952, 0.132, 2.498], [3.648, 8.008, 0.874], [0.985, 2.349, 3.755], [4.708, 1.362, 8.715], [9.211, 5.486, 1.74], [10.99, 6.503, 4.157], [2.124, 9.851, 8.825], [6.472, 3.954, 7.232], [9.224, 4.896, 9.657], [8.031, 9.433, 8.211], [3.054, 5.049, 2.566], [3.436, 6.587, 7.437], [5.324, 9.157, 6.083], [8.338, 6.493, 6.68], [5.66, 6.352, 4.114], [5.209, 9.313, 9.566]], "La": [[10.071, 1.531, 7.422], [4.57, 4.716, 10.063], [8.766, 3.551, 4.518], [4.883, 1.817, 4.152]], "N": [[3.217, 2.35, 10.007], [10.138, 7.276, 2.4], [3.484, 0.87, 1.732], [4.821, 4.591, 3.578], [0.64, 0.294, 9.078], [8.924, 10.107, 3.875], [5.702, 0.312, 10.161], [8.728, 6.493, 10.926], [9.234, 2.77, 9.963], [6.465, 8.551, 4.282], [2.988, 0.487, 7.804], [1.908, 3.3, 2.259], [1.882, 6.21, 3.748], [3.537, 9.803, 5.153], [10.758, 4.656, 0.347], [2.955, 9.65, 10.663], [6.09, 10.413, 7.772], [7.867, 5.115, 8.129], [7.334, 6.125, 2.729], [10.79, 5.779, 8.644], [5.401, 9.041, 0.844]], "O": [[2.745, 6.04, 0.728], [4.04, 8.574, 7.942], [6.999, 5.324, 5.587], [6.304, 0.239, 2.769], [8.094, 8.753, 1.32], [7.018, 8.004, 6.985], [7.919, 2.332, 6.623], [4.797, 7.212, 10.271], [5.419, 2.065, 6.814], [8.877, 0.834, 0.852], [4.295, 3.768, 1.177], [8.647, 10.668, 6.634], [0.577, 7.594, 10.467], [4.223, 7.168, 2.763], [9.184, 7.571, 4.945], [8.474, 0.278, 9.208], [6.275, 2.156, 0.948], [0.035, 3.02, 5.538], [8.387, 3.653, 1.579], [1.312, 8.29, 7.949], [6.194, 2.899, 9.12], [4.288, 7.219, 5.561], [2.398, 8.995, 2.286], [10.304, 4.767, 3.31], [1.977, 5.756, 6.409], [0.888, 0.316, 3.15], [4.863, 5.157, 7.585], [2.583, 1.82, 4.918], [0.923, 2.967, 8.111], [0.309, 10.921, 6.057], [10.81, 9.924, 1.033], [6.226, 0.068, 5.286], [2.608, 5.604, 9.026], [0.502, 1.253, 0.58], [9.777, 9.095, 9.634], [9.618, 8.182, 7.344], [0.711, 8.455, 4.792], [6.281, 5.341, 0.431], [7.041, 8.477, 9.696], [10.07, 5.465, 5.902], [6.834, 2.845, 3.671], [10.063, 2.082, 2.98]]}}, "structure_relaxed_by_dft": {"cubic_cell_side_angstrom": 11.009, "positions_angstrom": {"Al": [[10.814, 7.698, 8.66], [6.886, 0.779, 6.721], [7.024, 10.278, 3.984], [3.081, 2.501, 0.92], [1.877, 1.718, 8.921]], "Hf": [[5.287, 0.099, 1.145], [10.152, 10.999, 10.346], [2.714, 8.091, 4.092], [2.265, 0.147, 5.874], [0.546, 4.626, 7.011], [9.896, 8.093, 0.565], [6.748, 7.297, 0.347], [7.41, 1.73, 10.395], [6.266, 3.977, 1.981], [1.177, 5.711, 10.402], [10.167, 2.772, 0.813], [10.026, 9.389, 5.558], [8.153, 7.974, 3.205], [1.921, 10.714, 1.324], [9.933, 0.131, 2.495], [3.635, 8.006, 0.887], [0.973, 2.381, 3.74], [4.711, 1.357, 8.696], [9.243, 5.465, 1.743], [10.975, 6.5, 4.181], [2.13, 9.808, 8.802], [6.456, 3.949, 7.199], [9.182, 4.892, 9.641], [8.036, 9.418, 8.213], [3.056, 5.064, 2.552], [3.419, 6.581, 7.404], [5.31, 9.152, 6.097], [8.314, 6.498, 6.646], [5.641, 6.352, 4.121], [5.225, 9.289, 9.561]], "La": [[10.047, 1.535, 7.417], [4.566, 4.708, 10.03], [8.75, 3.548, 4.519], [4.866, 1.837, 4.162]], "N": [[3.23, 2.345, 10.002], [10.12, 7.273, 2.417], [3.495, 0.89, 1.756], [4.81, 4.58, 3.577], [0.649, 0.282, 9.068], [8.907, 10.091, 3.881], [5.721, 0.317, 10.155], [8.73, 6.494, 10.924], [9.239, 2.759, 9.934], [6.443, 8.524, 4.28], [2.981, 0.489, 7.791], [1.896, 3.312, 2.228], [1.887, 6.218, 3.736], [3.513, 9.792, 5.168], [10.73, 4.658, 0.356], [2.927, 9.644, 10.655], [6.061, 10.407, 7.793], [7.877, 5.098, 8.083], [7.305, 6.116, 2.697], [10.771, 5.762, 8.639], [5.398, 9.039, 0.852]], "O": [[2.743, 6.04, 0.696], [4.015, 8.554, 7.964], [6.984, 5.309, 5.571], [6.299, 0.256, 2.8], [8.094, 8.751, 1.299], [6.993, 8.004, 6.988], [7.903, 2.318, 6.596], [4.819, 7.2, 10.284], [5.401, 2.065, 6.797], [8.875, 0.833, 0.838], [4.304, 3.779, 1.174], [8.604, 10.645, 6.621], [0.585, 7.574, 10.444], [4.207, 7.158, 2.758], [9.154, 7.565, 4.933], [8.467, 0.279, 9.183], [6.282, 2.141, 0.97], [0.007, 3.006, 5.556], [8.389, 3.645, 1.591], [1.304, 8.256, 7.91], [6.191, 2.898, 9.103], [4.285, 7.216, 5.561], [2.39, 9.002, 2.287], [10.337, 4.752, 3.316], [1.959, 5.746, 6.366], [0.88, 0.338, 3.16], [4.856, 5.152, 7.569], [2.568, 1.83, 4.908], [0.934, 2.956, 8.1], [0.275, 10.908, 6.078], [10.807, 9.915, 1.042], [6.198, 0.033, 5.302], [2.6, 5.596, 8.981], [0.513, 1.24, 0.582], [9.774, 9.075, 9.606], [9.596, 8.162, 7.34], [0.709, 8.452, 4.784], [6.343, 5.276, 0.355], [7.05, 8.459, 9.691], [10.05, 5.466, 5.904], [6.816, 2.874, 3.681], [10.044, 2.082, 2.974]]}}, "run_times": ["melt and quench on the learned potential PET-MAD-S 1.6 (with VASP's single points, to correct its pressure), 6 runs (99 to 104 atoms): 6,214 to 6,660 s each on 4 vCPUs (AMD EPYC).", "r²SCAN+rVV10 relaxation in VASP, 6 runs (99 to 104 atoms): 515 to 2,769 s each on 16 vCPUs (AMD EPYC, Intel Xeon).", "r²SCAN response to a field in VASP, 4 runs (99 to 104 atoms): 2,716 to 4,007 s each on 16 vCPUs (AMD EPYC).", "r²SCAN+rVV10 force constants in VASP, 4 runs (99 to 104 atoms): 846 to 1,269 s each on 16 vCPUs (AMD EPYC, Intel Xeon).", "r²SCAN+rVV10 elastic constants in VASP, 6 runs (99 to 104 atoms): 1,096 to 4,616 s each on 16 vCPUs (AMD EPYC, Intel Xeon).", "HSE06 levels in VASP, 4 runs (99 to 104 atoms): 179 to 304 s each on 16 vCPUs (AMD EPYC, Intel Xeon).", "r²SCAN optical spectrum in VASP, 4 runs (99 to 104 atoms): 490 to 1,262 s each on 16 vCPUs (AMD EPYC)."]}